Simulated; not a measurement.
{"series": "Si3H8* + Cl* → SiH3SiH2SiH2* + HCl* on MnP-type RhSi(011)", "what_changes": "the layer that covers the face", "about": "These values are gathered from the members' own records, and the series may have further members that aren't given here. A pair of members is compared in the methods that have both. The methods disagree on it if two put it in opposite orders, each by more than any stated margin, and it's otherwise too close to tell if one is within that margin. Signs are counted likewise. A percentage is null where the mean size is within the margin. Agreement between methods doesn't show that they're right.", "quantities": [{"quantity": "the top above the reactants, in eV", "methods_and_checks": ["Plane-wave PAW DFT. rev-vdW-DF2 made the structures and vibrations, from starts that learned potentials proposed, and r²SCAN+rVV10, optB88-vdW and RPBE are single points on those structures. optB88-vdW is close kin to rev-vdW-DF2, so their agreement shows little. RPBE has no dispersion, so it binds large fragments too weakly, to the slab and to each other. A star marks what is adsorbed. Energies are electronic, with no zero-point energy unless they say so. PET-MAD ran with D3 dispersion. A covered cell keeps its whole layer, and no barrier to getting through that is counted. Against 15 barriers of small molecules on Ru, Rh, Ir and NiAl, derived from measurements (three are those of functionals that match molecular beams, one of them RPBE), the mean absolute error was 0.41 eV (46% of the mean size) in rev-vdW-DF2, 0.50 (55%) in r²SCAN+rVV10, 0.35 (39%) in optB88-vdW and 0.16 (18%) in RPBE. On average rev-vdW-DF2 put the 7 from the gas 0.56 eV (77%) too low, the 5 splittings on the surface 0.29 eV (31%) too low and the 3 recombinations 0.28 eV (22%) too high. In rev-vdW-DF2, 29 differences between them of over 0.2 eV (0.87 on average) were 58% off, and 86% had the right sign. So rev-vdW-DF2 missed our pass mark (0.2 eV and 25%, with differences under 50% off and 85% right in sign). RPBE met it. Trends between faces are barely tested. No measured case had a halogen, a precursor or a large ligand, or was on Mo or a silicide. That check is of clean faces. Among spectators only two values were checked, water's binding among O on Ru and CO's barrier to burning among O on Rh (with 0.44 of a layer, against the measured 0.5), and the mean absolute error was 0.18 eV (20% of the mean size) in rev-vdW-DF2, 0.33 (37%) in r²SCAN+rVV10, 0.18 (21%) in optB88-vdW and 0.27 (30%) in RPBE. These are too few for a pass."], "members": [{"member": "none", "note": "On the lowest proposed path DFT couldn't converge this step's saddle, so the barrier is only an estimate, which may be too high or too low.", "r²SCAN+rVV10": 1.37, "optB88-vdW": 1.2, "RPBE": 1.25}, {"member": "Cl*, 12 in the cell, or 7.6 a nm²", "note": "Its own record lists doubts. ", "r²SCAN+rVV10": 1.03, "optB88-vdW": 1.22, "RPBE": 2.39}]}]}